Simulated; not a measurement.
{"formula": "CsSrCl3", "space_group": "P4/mbm", "property": "spin–orbit splittings at the band edges", "method": {"name": "r²SCAN with spin–orbit coupling", "program": "dft", "known_error": "In our tests on 11 semiconductors with no atom heavier than tellurium, r²SCAN's split-off energies were typically 5% under the measured ones (in Carrier and Wei, arXiv:cond-mat/0403409), while its gaps are usually too narrow, and its spin splittings have had only one test against measurement (Sakano et al., arXiv:1205.3005)."}, "notes": ["The bands, and so the gap, were made self-consistent with spin–orbit coupling, with no atom moved.", "The crystal has an inversion, which with time reversal keeps every level twofold, so no band's spins are split.", "The remaining notes are on the crystal's structure and ground state.", "The gap of a halide in r²SCAN+rVV10 is typically 25 to 35% too narrow, by our tests."], "values": {"r²SCAN_gap_without_the_coupling_eV": 6.01, "r²SCAN_gap_with_the_coupling_eV": 5.99, "valence_top_at": "Z", "conduction_bottom_at": "Γ", "valence_spin_splitting_meV": 0, "valence_spin_splitting_coefficient_α_eV_Å": 0, "conduction_spin_splitting_meV": 0, "conduction_spin_splitting_coefficient_α_eV_Å": 0}, "structure": {"cell": {"a": 7.775, "c": 5.727}, "sites": [["Cs", "2c", 0, 0.5, 0.5], ["Sr", "2a", 0, 0, 0], ["Cl", "2b", 0, 0, 0.5], ["Cl", "4g", 0.1861, 0.6861, 0]], "relaxed_in": "r²SCAN+rVV10", "starting_structure": "a calculated one from the Materials Cloud three-dimensional crystals database, as copied in the data set Massive Atomic Diversity"}, "ground_state": {"method": "r²SCAN+rVV10", "program": "dft", "energy_above_hull_meV_per_atom": 21, "magnetic_order": "none"}, "notes_on_the_results": {"notes": ["Without the coupling, neither edge is a threefold level that lies clear of the other bands, so no split-off energy is given."]}, "run_times": {"this_property": ["r²SCAN single point, 2 runs (10 atoms): 7 s (36 k-points) and 12 s (175 k-points) on 4 vCPUs (AMD EPYC).", "r²SCAN single point with band energies, 2 runs (10 atoms, 36 k-points): 9 s (bands at 6 k-points) and 14 s (bands at 39 k-points) on 4 vCPUs (AMD EPYC).", "r²SCAN+SOC single point with band energies (10 atoms, 36 k-points, with a search for the band edges over many further k-points): 12 s on 16 vCPUs (AMD EPYC).", "Together these used 6.0 vCPU-minutes."]}}